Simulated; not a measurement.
{"formula": "La2PdScO6", "space_group": "C2/m", "property": "relaxed structure and formation energy", "method": {"name": "r²SCAN", "program": "dft", "known_error": "On oxides and halides in our tests, it missed measured formation enthalpies by 0.07 eV per atom and volumes by 1% on average. Its competing phases and elements may have used any of our builds. Put on one zero, their energies agreed within 0.13 meV per atom in nine of ten, but about one magnetic run in fifty ended in another state."}, "notes": ["A learned potential took the relaxation's first steps, and DFT finished it. No distortion of lower symmetry was looked for, except any that an order of spins or orbitals brings, so the crystal may be unstable against one.", "The hull is built from a list of measured and predicted phases of these elements, in the same method. Most of those were relaxed by a learned potential and then loosely by DFT, which in a few left the potential's cell as it was.", "In our tests the cohesive energies of 22 transition metals missed by 0.4 eV per atom on average, and a compound carries its elements' errors in proportion.", "A label such as O1 counts that element's sites, in the structure's order.", "Our list of phases has no other structure of this formula, so none was compared.", "Its gap is called direct or indirect in the zone of the magnetic cell, which is twice as large as the crystal's primitive cell and folds its bands.", "r²SCAN can choose the wrong magnetic order, or give one to a crystal that really has none."], "caution": "Some of these results are doubtful; see the notes after them.", "structure": {"cell": {"a": 10.051, "b": 5.572, "c": 5.657, "beta": 123.13}, "sites": [["La", "4i", 0.2538, 0, 0.7693], ["Pd", "2a", 0, 0, 0], ["Sc", "2d", 0, 0.5, 0.5], ["O", "4i", 0.263, 0, 0.3677], ["O", "8j", 0.0613, 0.2477, 0.8151]], "relaxed_in": "r²SCAN", "before_relaxation": {"source": "a calculated one from the Alexandria database", "space_group": "C2/m", "cell": {"a": 10.175, "b": 5.622, "c": 5.684, "beta": 122.91}, "sites": [["La", "4i", 0.2535, 0, 0.7721], ["Pd", "2a", 0, 0, 0], ["Sc", "2d", 0, 0.5, 0.5], ["O", "4i", 0.2654, 0, 0.3753], ["O", "8j", 0.066, 0.2481, 0.819]]}}, "values": {"formation_energy_eV_per_atom": -2.946, "energy_above_hull_meV_per_atom": 66, "cohesive_energy_eV_per_atom": 6.25, "band_gap_eV": 1.07, "gap_is_direct": false, "least_direct_gap_eV": 1.23, "density_g_per_cm3": 6.57, "volume_Å3_per_atom": 13.27, "magnetic_order": "antiferromagnetic", "kind_of_order_is_decided_in_this_method": true, "net_moment_μB_per_formula_unit": 0.0, "dimensions_of_bonding": 3, "is_polar": false, "nearest_neighbours_Å": {"Pd–O": 2.02, "Sc–O": 2.07, "La–O": 2.32}, "neighbours": {"La": "7 O (5 at 2.32 to 2.50 and 2 at 2.87 Å) [3 more O at 3.27 to 3.34 Å]", "Pd": "6 O (4 at 2.02 and 2 at 2.30 Å)", "Sc": "6 O (2 at 2.07 and 4 at 2.08 Å) [ScO₆ octahedron, angles 85 to 95°]", "O1": "1 Sc at 2.07 Å, 1 Pd at 2.30 Å and 3 La (1 at 2.32 and 2 at 2.87 Å)", "O2": "1 Pd at 2.02 Å, 1 Sc at 2.08 Å (Pd–O–Sc 151°) and 2 La at 2.49 and 2.50 Å"}, "shortest_distances_of_other_pairs_Å": {"La–Pd": 3.44, "La–Sc": 3.47, "La–La": 3.85, "Pd–Sc": 3.97}, "lowest_mixture_of_other_formulas": [{"formula": "LaScO3", "space_group": "Pnma", "share_of_atoms": 0.5, "formation_energy_eV_per_atom": -3.833, "structure_is_from": "the Materials Project"}, {"formula": "La2Pd2O7", "space_group": "Fd-3m", "share_of_atoms": 0.275, "formation_energy_eV_per_atom": -2.019, "structure_is_from": "Alexandria"}, {"formula": "La2Pd2O5", "space_group": "P4_2/m", "share_of_atoms": 0.225, "formation_energy_eV_per_atom": -2.401, "structure_is_from": "the Materials Project"}], "energy_above_that_mixture_meV_per_atom": 66}, "notes_on_the_results": {"notes": ["Through its 7 O, La shares edges with 4 La, 3 Pd and 3 Sc, and corners with 2 La, 1 Pd and 1 Sc. Through its 6 O, Pd shares edges with 6 La, and corners with 2 La and 6 Sc. Through its 6 O, Sc shares edges with 6 La, and corners with 2 La and 6 Pd.", "The formation energy is relative to double hcp La, fcc Pd (ferromagnetic in r²SCAN, unlike the real metal; the moments lower that metal by about 10 meV per Pd atom), hcp Sc (ferromagnetic in r²SCAN, unlike the real metal; the moments lower that metal by about 40 meV per Sc atom) and O₂ molecules.", "Without a U, the gap in r²SCAN of a compound with moments on an open d shell can be several times too narrow."]}, "run_times": {"relaxation_and_ground_state": ["The learned potential PET-MAD, first guess at the structure, which DFT may not use (10 atoms): 10 s on 4 vCPUs (Intel Xeon).", "r²SCAN single point, 6 runs (10 atoms): from 5 s (4×4×4 k-mesh, spin-polarised) to 15 s (180 k-points, spin-polarised, light settings) on 4 vCPUs (AMD EPYC), summing to 58 s.", "r²SCAN single point, 9 runs (spin-polarised): from 6 s (20 atoms, 72 k-points, light settings) to 29 s (20 atoms, 168 k-points) on 16 vCPUs (AMD EPYC), summing to 1.9 min.", "r²SCAN relaxation (10 atoms, 144 k-points, spin-polarised, 7 steps): 16 s on 16 vCPUs (AMD EPYC).", "r²SCAN single point with band energies, 2 runs (20 atoms, 168 k-points, spin-polarised): 41 s (bands at 62 k-points) and 55 s (bands at 146 k-points) on 16 vCPUs (AMD EPYC).", "Together these used 64 vCPU-minutes."]}}